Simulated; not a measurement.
{"formula": "Pb8Y6OF32", "space_group": "R-3", "property": "electric field gradients and quadrupole couplings", "method": {"name": "r²SCAN", "program": "dft", "known_error": "In our tests on 74 crystals, 83 quadrupole couplings of various elements lay typically 10% from the measured ones, and within 25% four times in five, though small ones can be far off."}, "notes": ["The gradients are for atoms at rest. Vzz is the tensor's principal value of largest size. A coupling is the size of eQVzz/h, for the isotope's tabulated quadrupole moment Q (Stone, IAEA, INDC(NDS)-0833, 2021). A site's number counts its element's sites in the structure's order.", "Spin–orbit coupling is left out, which can move the gradients at and beside Pb. In our tests it moved some heavy elements' by next to nothing, and Bi's in Bi₂Se₃ by over half.", "We haven't compared a gradient at Pb1 and Pb2 with measurement, so the known error doesn't cover it.", "The remaining notes are on the crystal's structure and ground state.", "The gap of a halide in r²SCAN is typically 25 to 35% too narrow, by our tests.", "With spin–orbit coupling a gap in r²SCAN is usually too narrow, so it needn't be nearer the real one than the gap without."], "caution": "The crystal's structure or ground state is in some doubt; see the notes after the results.", "values": {"sites": {"Pb1": {"Vzz_1e21_V_per_m2": 2.21, "asymmetry": 0.0}, "Pb2": {"Vzz_1e21_V_per_m2": -18.1, "asymmetry": 0.35}, "Y": {"Vzz_1e21_V_per_m2": 5.91, "asymmetry": 0.03}, "O": {"Vzz_1e21_V_per_m2": 1.07, "asymmetry": 0.0, "Vzz_axis": "along c (towards a neighbouring F)", "isotope": "17O", "quadrupole_coupling_size_MHz": 0.662, "highest_NQR_line_MHz": 0.199}, "F1": {"Vzz_1e21_V_per_m2": 0.44, "asymmetry": 0.0}, "F2": {"Vzz_1e21_V_per_m2": 3.78, "asymmetry": 0.57}, "F3": {"Vzz_1e21_V_per_m2": -0.55, "asymmetry": 0.8}, "F4": {"Vzz_1e21_V_per_m2": 3.78, "asymmetry": 0.56}, "F5": {"Vzz_1e21_V_per_m2": -1.4, "asymmetry": 0.53}, "F6": {"Vzz_1e21_V_per_m2": 1.21, "asymmetry": 0.32}}}, "structure": {"cell": {"a": 10.935, "c": 19.938}, "sites": [["Pb", "6c", 0, 0, 0.2665], ["Pb", "18f", 0.0383, 0.2124, 0.9213], ["Y", "18f", 0.0588, 0.2541, 0.4135], ["O", "3a", 0, 0, 0], ["F", "6c", 0, 0, 0.1421], ["F", "18f", 0.047, 0.5777, 0.1667], ["F", "18f", 0.0419, 0.257, 0.0433], ["F", "18f", 0.0367, 0.158, 0.6132], ["F", "18f", 0.0362, 0.2313, 0.7795], ["F", "18f", 0.0574, 0.2543, 0.2974]], "relaxed_in": "r²SCAN", "starting_structure": "a measured one from the Crystallography Open Database"}, "ground_state": {"method": "r²SCAN", "program": "dft", "energy_above_hull_meV_per_atom": 22, "magnetic_order": "none"}, "notes_on_the_results": {"notes": ["By Löwdin's projections, O's p orbital along the axis of Vzz holds 1.65 electrons, and the two across it 1.67 each on average. These counts move charge from anions to cations, so they compare only between sites with like neighbours, and to about 0.03 electron. In our tests an imbalance of under 0.2 electron followed the gradient poorly.", "The remaining notes are on the crystal's structure and ground state.", "The ground state's band edges weren't searched for again with spin–orbit coupling, so its gap with that may be too wide."]}, "run_times": {"this_property": ["r²SCAN single point with electric field gradients (47 atoms, 4×4×4 k-mesh): 21 s on 16 vCPUs (AMD EPYC).", "r²SCAN single point (47 atoms, 4×4×4 k-mesh): 34 s on 16 vCPUs (AMD EPYC).", "Together these used 15 vCPU-minutes."]}}